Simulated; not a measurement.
{"formula": "CuBeGaSe3", "space_group": "Cm", "property": "Pockels effect", "method": {"name": "r²SCAN perturbation theory for χ⁽²⁾, the Raman tensors, the Born charges and the vibrations at Γ, in a clamped cell at 0 K and at low optical frequency", "program": "The DFT code, with our own scripts for combining those by Veithen, Gonze and Ghosez's formula", "known_error": "In our tests on three crystals whose gaps in r²SCAN are under 1.5 eV, CdSe's r was 0.9 times the measured one, GaAs's 1.4 times, and CuCl's had the wrong sign."}, "notes": ["r is in Voigt's notation, with x along a, y along b and z normal to both. Symmetry gives the entries that aren't listed, and all change sign in the inverted crystal.", "Each largest value is over all polarisations of the light and directions of the field. The field's sense, which isn't given, is the one that makes r positive, and its parts' signs follow that.", "A field E changes the refractive index n by −n³rE/2.", "Copper's filled 3d levels lie too high in r²SCAN, which often makes the gap far too narrow, so the electrons' response may be several times too large.", "The electrons' and the ions' parts are given for the six largest entries only.", "The remaining notes are on the crystal's structure and ground state.", "r²SCAN puts Cu's and Ag's filled d levels too high, so such a compound's gap is typically 0.6 to 1.1 eV too narrow, and can close."], "structure": {"cell": {"a": 12.736, "b": 3.841, "c": 5.482, "beta": 115.42}, "sites": [["Cu", "2a", 0, 0, 0], ["Be", "2a", 0.3395, 0, 0.3417], ["Ga", "2a", 0.6694, 0, 0.6829], ["Se", "2a", 0.1771, 0, 0.4139], ["Se", "2a", 0.4933, 0, 0.7338], ["Se", "2a", 0.8373, 0, 0.1153]], "relaxed_in": "r²SCAN", "starting_structure": "a calculated one, made by putting other elements into a structure from the Materials Project or the Crystallography Open Database and relaxing it with the learned potential PET-OMat"}, "values": {"largest_r_pm_per_V": 3.14, "largest_n3r_pm_per_V": 67.3, "largest_n3r_over_the_permittivity_along_the_field_pm_per_V": 6.96, "of_the_largest_r": {"light_polarised": "at θ = 19° from z and φ = 0° from x", "field": "at θ = 24° from z and φ = 0° from x", "electrons_part_pm_per_V": 2.97, "ions_part_pm_per_V": 0.17, "clamped_permittivity_along_the_field": 9.67, "vibrations_that_give_most": [{"frequency_cm-1": 188, "part_pm_per_V": 0.67, "kinetic_energy": "57% on Se and 34% on Cu"}, {"frequency_cm-1": 255, "part_pm_per_V": -0.46, "kinetic_energy": "51% on Se and 49% on Ga"}, {"frequency_cm-1": 510, "part_pm_per_V": -0.3, "kinetic_energy": "95% on Be"}]}, "r_pm_per_V": {"r33": -2.04, "r11": 2.0, "r31": -1.81, "r53": -1.8, "r21": -1.43, "r62": -1.16, "r13": 0.62, "r42": 0.39, "r23": 0.35, "r51": 0.2}, "electrons_parts_pm_per_V": {"r33": -2.23, "r11": 1.66, "r31": -1.43, "r53": -1.46, "r21": -1.15, "r62": -1.09}, "ions_parts_pm_per_V": {"r33": 0.19, "r11": 0.34, "r31": -0.37, "r53": -0.34, "r21": -0.28, "r62": -0.07}, "refractive_indices_for_light_polarised": {"along b": 2.731, "at θ = 40° from z and φ = 0° from x": 2.772, "at θ = 50° from z and φ = 180° from x": 2.809}}, "ground_state": {"method": "r²SCAN", "program": "dft", "energy_above_hull_meV_per_atom": 27, "magnetic_order": "none"}, "notes_on_the_results": {"notes": ["The electrons' response keeps r²SCAN's own gap, which is about 1.0 eV on its k-mesh, though a mesh can miss the band edges. The cell is clamped, as above its acoustic resonances, so the part that a piezoelectric strain adds is left out.", "The product n³r is largest for about the same light and field as r.", "The ratio of n³r to the clamped permittivity along the field is largest for about the same light and field as r."]}, "run_times": {"this_property": ["r²SCAN DFPT Raman tensors and χ⁽²⁾ with their ground state (6 atoms, 180 k-points, 2,816-point k-mesh for the density and further k-points of its own for the field's response): 13 min on 16 vCPUs (AMD EPYC).", "r²SCAN DFPT Γ-point phonons, permittivity and Born charges with their ground state (6 atoms, 192 k-points, 1,296-point k-mesh for the density and further k-points of its own for the field's response): 2.0 min on 16 vCPUs (AMD EPYC).", "Together these used 4.1 vCPU-hours."]}}